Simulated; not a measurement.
{"formula": "InSb2Se4Br", "space_group": "C2/m", "property": "an insulator's gap by self-consistent GW, the same whatever the starting functional", "method": {"name": "QSGW, starting from the crystal as relaxed in r²SCAN+rVV10", "program": "VASP 6.6.1; our DFT code", "as_run": ["QSGW, by VASP on top of our DFT code's G₀W₀, on the structure that r²SCAN+rVV10 relaxed in our DFT code, without spin–orbit coupling or phonons. Starting from HSE06, the levels and orbitals are iterated in both G and the screening."], "by_quantity": ["band gap, least direct gap: QSGW"], "in_general": "Quasiparticle self-consistent GW iterates the levels and orbitals until they reproduce themselves, so it doesn't depend on the starting functional. Its screening lacks the attraction between electrons and holes and is too weak, so its gaps were 0.55 eV wider than measured ones on average over 154 crystals (Großmann and colleagues, 2025). Spin–orbit coupling and phonons, which both narrow gaps, are left out. Our DFT code calculates the first step and VASP the further cycles. Our own scripts extrapolate the first step in plane waves and k-points, add the cycles' change, corrected for their coarse mesh, and interpolate onto denser bands."}, "notes": ["QSGW, by VASP on top of our DFT code's G₀W₀, on the structure that r²SCAN+rVV10 relaxed in our DFT code, without spin–orbit coupling or phonons. Starting from HSE06, the levels and orbitals are iterated in both G and the screening."], "values": {"band_gap_by_QSGW_in_eV": 1.92, "least_direct_gap_by_QSGW_in_eV": 2.01}, "structure": {"cell": {"a": 20.929, "b": 4.005, "c": 12.056, "beta": 118.65}, "sites": [["In", "4i", 0.1636, 0, 0.4394], ["Sb", "4i", 0.2038, 0, 0.0933], ["Sb", "4i", 0.4523, 0, 0.2222], ["Se", "4i", 0.0381, 0, 0.2162], ["Se", "4i", 0.1798, 0, 0.8594], ["Se", "4i", 0.2877, 0, 0.6556], ["Se", "4i", 0.4015, 0, 0.9768], ["Br", "4i", 0.395, 0, 0.4669]], "relaxed_in": "r²SCAN+rVV10", "starting_structure": "a measured one from the Crystallography Open Database"}, "notes_on_the_results": {"notes": ["Band gap by QSGW: 1.92 eV, indirect, from a point near k = (0.5, 0, 0.11) to a point near k = (0.67, 0, −0.5). At their nearest, the two edges' k-points lie 0.26 Å⁻¹ apart. The least direct gap is 2.01 eV, at a point near k = (0.52, 0, 0.04). Here k is in the reciprocal axes of the conventional cell.", "Between the two edge states HSE06 gives a gap of 1.60 eV, one step of GW from it gives 1.84 and QSGW gives 1.92.", "Spin–orbit coupling narrows r²SCAN's gap by 0.07 eV, which isn't included."], "on_the_method": {"caveats": ["The numerical error is about ±0.17 eV, its largest part from the last cycles' scatter."], "uncertainty_of_the_calculation": {"band gap": "0.17 eV"}}}, "run_times": {"this_calculation": ["Our DFT code, G₀W₀@HSE06 quasiparticle energies with their ground state (16 atoms, 3 k-points, 1,121 bands, 100 eV screening cutoff): 91 s on 4 vCPUs (Intel Xeon).", "Our DFT code, G₀W₀@HSE06 quasiparticle energies with their ground state (16 atoms, 15 k-points, 1,121 bands, 100 eV screening cutoff): 92 s on 60 vCPUs (AMD EPYC).", "Our DFT code, G₀W₀@r²SCAN quasiparticle energies with their ground state, 2 runs (16 atoms, 3 k-points): 18 s (1,121 bands, 100 eV screening cutoff) and 71 s (1,227 bands, 105 eV screening cutoff) on 4 vCPUs.", "Our DFT code, G₀W₀@r²SCAN quasiparticle energies with their ground state (16 atoms, 3 k-points, 2,278 bands, 165 eV screening cutoff): 56 s on 16 vCPUs (Intel Xeon).", "Our DFT code, G₀W₀@r²SCAN quasiparticle energies with their ground state (16 atoms, 3 k-points, 4,365 bands, 260 eV screening cutoff): 1.7 min on 60 vCPUs (AMD EPYC).", "Our DFT code, r²SCAN+rVV10 single point with band energies (16 atoms, 24 k-points, bands at 3 k-points): 15 s on 4 vCPUs (Intel Xeon).", "Our DFT code, r²SCAN single point (16 atoms, 24 k-points): 8 s on 4 vCPUs (AMD EPYC).", "Our DFT code, r²SCAN single point (16 atoms, 81 k-points): 7 s on 16 vCPUs (AMD EPYC).", "Our DFT code, r²SCAN single point with band energies, 2 runs (16 atoms, 24 k-points): 10 s (bands at 65 k-points) and 12 s (bands at 33 k-points) on 16 vCPUs.", "Our DFT code, r²SCAN single point with band energies (16 atoms, 24 k-points, bands at 3 k-points): 15 s on 4 vCPUs (Intel Xeon).", "Our DFT code, r²SCAN+SOC single point with band energies (16 atoms, 24 k-points, with a search for the band edges over many further k-points): 31 s on 16 vCPUs (AMD EPYC)."]}}